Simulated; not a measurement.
{"formula": "CoSi", "space_group": "P2_1/c", "property": "optical response and colour of a metal", "method": {"name": "r²SCAN", "program": "dft", "known_error": "In our tests on 21 metals, its reflectance near 633 nm missed the measured one by 4 percentage points in the median, but by 19 to 28 in copper, TiN and AuAl₂, and in an earlier test by 38 in VN."}, "notes": ["The spectrum is that of independent particles, without local fields or spin–orbit coupling. The free electrons' damping isn't calculated, but taken as 0.1 eV. The transitions between bands are smeared by 0.1 eV, and their lifetimes, which would smooth peaks and dips, are left out.", "A reflectance is a flat surface's at normal incidence, and the colour is that of its mirror reflection in daylight. They and ε are means over polarisations. The film is free-standing and has that mean ε, and the sunlight is AM1.5G. The sphere is far smaller than the wavelength, and a value for a range is a mean over photon energy.", "The remaining notes are on the crystal's structure and ground state.", "r²SCAN puts the magnetic metals Cr, Fe and Co too low in energy beside many of their compounds, so one that has been made can seem unstable, most of all where that element is among its competing phases."], "caution": "The crystal's structure or ground state is in some doubt; see the notes after the results.", "structure": {"cell": {"a": 4.317, "b": 4.336, "c": 5.139, "beta": 118.69}, "sites": [["Co", "4e", 0.1969, 0.1482, 0.3987], ["Si", "4e", 0.3041, 0.6496, 0.5848]], "relaxed_in": "r²SCAN", "starting_structure": "a calculated one from the Alexandria database"}, "values": {"unscreened_plasma_energy_of_free_electrons_eV": null, "polarisation_of_plasmon_and_onset": "none, as they are those of the mean ε", "lowest_plasmon_eV": null, "interband_onset_eV": null, "reflectance_percent": {"450 nm": 44, "550 nm": 47, "633 nm": 48, "650 nm": 48}, "permittivity_at_633_nm": {"ε1": 12, "ε2": 20}, "interband_ε2": {"0.5 eV": 7.9, "0.75 eV": 19, "1 eV": 35, "1.25 eV": 27, "1.5 eV": 21, "2 eV": 21, "3 eV": 13, "5 eV": 12}, "colour_CIELAB": {"L*": 74, "a*": 1, "b*": 3, "C*": 3}, "sunlight_absorbed_by_an_opaque_piece_percent": 50, "daylight_through_a_10_nm_film_percent": 24, "width_of_hyperbolic_range_eV": 0.0, "absorption_of_a_small_sphere_in_water_um2_per_um3": {"400 to 700 nm": 12, "700 to 1350 nm": 3.8}, "mean_interband_ε2_from_800_to_2500_nm": 24}, "ground_state": {"method": "r²SCAN", "program": "dft", "energy_above_hull_meV_per_atom": 29, "magnetic_order": "none"}, "notes_on_the_results": {"notes": ["In this method it is a semimetal, whose few free carriers depend on how the Fermi level is smeared. Their plasma energy comes out about 1.2 eV (1.4 nearly perpendicular to the ab plane, 1.2 at 7° from a and 1.1 along b), which is too rough to count as a value, and the plasmon gets none either.", "Up to 8 eV, the mean ε₂ of the transitions between bands has local peaks of 36 at 1.0 eV and 16 at 6.2 eV. It is already over 1 at 0.3 eV, the lowest energy that is looked at, so no onset is given.", "At 633 nm, by axis, ε is 8.9 + 14i at 18° from c, 10 + 20i along b and 16 + 26i at 10° from a. Depending on the polarisation, the reflectance runs from 42 to 54%, a contrast of 11 points by the unrounded values.", "The absorption of a small sphere of it in water has no strong, clear peak between 0.5 and 5 eV, but rises to 24 μm² per μm³ by 5 eV. The sphere's plasmon needs ε₁ near −3.5 and a small ε₂.", "From 6.36 eV to 6.97 eV, ε₁ is negative for one polarisation and positive for another. But to count as hyperbolic it has to be larger in size than ε₂ in both, and no such range is 0.05 eV wide. Within that stretch it comes nearest at 6.78 eV, where ε is −0.95 + 13i along b and 0.94 + 13i at 43° from a.", "The remaining notes are on the crystal's structure and ground state.", "The crystal lies 29 meV per atom above another structure of this formula, a measured one (COD 1010036) in space group P2_13."]}, "run_times": {"this_property": ["r²SCAN single point with independent-particle optics (8 atoms, 700 k-points, 49 empty bands): 81 min on 4 vCPUs (AMD EPYC)."]}}